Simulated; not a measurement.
{"formula": "BaSnO3", "space_group": "Pm-3m", "property": "elastic stiffness", "method": {"name": "r²SCAN, from the stresses under strains of about 1% with the atoms relaxed, at 0 K", "program": "dft", "known_error": "In our tests of r²SCAN on semiconductors and insulators without moments, the bulk modulus was typically 6% from the measured one (167 crystals), and the shear modulus 4%, mostly too high (57)."}, "notes": ["The constants are the independent ones, in Voigt's notation.", "The first three moduli are a polycrystal's, as Hill's means of Reuss's and Voigt's bounds, and they give the sound speeds and the Debye temperature. The hydrostatic bulk modulus is a single crystal's, in the limit of zero pressure. The minimum conductivity is Cahill's estimate of what vibrations alone would carry in the same solid fully disordered, at high temperature, and isn't the crystal's.", "An elastically stable crystal can still have unstable vibrations.", "The values leave out spin–orbit coupling.", "The remaining notes are on the crystal's structure and ground state.", "The gap of an oxide of Zn, Cd, In or tetravalent Sn in r²SCAN is often half the real one."], "structure": {"cell": {"a": 4.131}, "sites": [["Ba", "1a", 0, 0, 0], ["Sn", "1b", 0.5, 0.5, 0.5], ["O", "3c", 0, 0.5, 0.5]], "relaxed_in": "r²SCAN", "starting_structure": "a measured one from the Crystallography Open Database"}, "values": {"bulk_modulus_GPa": 159, "shear_modulus_GPa": 103, "young_modulus_GPa": 253, "poisson_ratio": 0.23, "elastically_stable": true, "elastic_constants_GPa": {"C11": 293, "C12": 91.5, "C44": 104}, "density_g_per_cm3": 7.16, "hydrostatic_bulk_modulus_GPa": 159, "bulk_modulus_bounds_GPa": [159, 159], "shear_modulus_bounds_GPa": [103, 103], "universal_anisotropy_index": 0.0, "bulk_over_shear_modulus": 1.54, "young_moduli_along_x_y_z_GPa": [249, 249, 249], "linear_compressibilities_along_x_y_z_per_TPa": [2.1, 2.1, 2.1], "longitudinal_sound_speed_km_per_s": 6.42, "transverse_sound_speed_km_per_s": 3.79, "mean_sound_speed_km_per_s": 4.2, "debye_temperature_K": 517, "minimum_lattice_thermal_conductivity_W_per_m_K": 1.3}, "measured": ["The measured bulk modulus is 176 GPa, at room temperature, by x-ray diffraction under pressure, on a powder (Phelan et al., Journal of Solid State Chemistry, 2018).", "The measured isotropic Young's modulus is 244 GPa, at 95% of the theoretical density, on a polycrystal (Maekawa et al., Journal of Alloys and Compounds, 2005).", "The measured longitudinal speed of sound is 6.37 km/s, at 95% of full density, at room temperature, by ultrasonic pulse-echo, on a polycrystal (Maekawa, thesis, 2008).", "The measured transverse speed of sound is 3.81 km/s, at 95% of the theoretical density, at room temperature, by ultrasonic pulse-echo, on a sintered polycrystal (Maekawa, thesis, 2008).", "The measured Debye temperature is 522 K, at 95% of full density, from the speeds of sound, on a polycrystal (Maekawa, thesis, 2008).", "Crystals usually soften as they warm, so a modulus that is measured at room temperature tends to lie below the true one at 0 K.", "Measured: Debye temperature 497 K (cubic, single crystal, calorimetric, undoped, flux-grown, specific heat).", "Measured: Debye temperature 522 K (ceramic, from elastic constants, 95% dense, ultrasonic pulse-echo).", "Measured: Poisson's ratio 0.22 (cubic, ceramic).", "Measured: Poisson's ratio 0.22 (cubic, ceramic, 298 K, about 95% dense, derived from measured E and G).", "Measured: Young's modulus 244 GPa (cubic, ceramic, 298 K, about 95% dense).", "Measured: Young's modulus 244 GPa (ceramic, 298 K, 95% dense).", "Measured: bulk modulus 146 GPa (cubic, ceramic).", "Measured: bulk modulus 145.8 GPa (polycrystal, 95% dense, ultrasonic pulse-echo).", "Measured: density 7.24 g/cm³.", "Measured: longitudinal speed of sound 6373 m/s (cubic, ceramic, about 95% dense, ultrasonic pulse-echo).", "Measured: longitudinal speed of sound 6150 m/s (cubic, single crystal, 298 K).", "Measured: shear modulus 99.9 GPa (cubic, ceramic, 298 K, about 95% dense).", "Measured: shear modulus 99.9 GPa (cubic, ceramic).", "Measured: shear modulus 99.9 GPa (ceramic, 298 K, 95% dense).", "Measured: transverse speed of sound 3.814 km/s (polycrystal, 95% dense, ultrasonic pulse-echo)."], "ground_state": {"method": "r²SCAN", "program": "dft", "energy_above_hull_meV_per_atom": 0, "magnetic_order": "none"}, "run_times": {"this_property": ["r²SCAN relaxation in a fixed cell for the elastic constants, 2 runs (5 atoms, 256 k-points, 1 step): 6 s each on 4 vCPUs (Intel Xeon 6975P-C)."]}}